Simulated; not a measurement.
{"formula": "Tl2CdNp3O12", "space_group": "C2/m", "property": "magnetic ordering temperature, exchange couplings and magnons", "method": {"name": "r²SCAN+U (U = 1 eV on Np) fit to collinear orders' energies, with a classical Monte Carlo", "program": "The DFT code and UppASD 6.0.2", "known_error": "Our tests had too few crystals with such spins to give its error."}, "notes": ["These values belong to the calculated collinear order, which may well not be the real one, and another order would have others.", "The couplings are from the energies of collinear orders, with the relaxed crystal held. 10 runs were made, in cells of up to 36 atoms. The k-meshes have 15 to 18 points.", "The Curie–Weiss temperature is much rougher than an ordering temperature, and can have the wrong sign where couplings compete.", "With the same couplings, quantum spins S would have mean-field and Curie–Weiss temperatures (S + 1)/S times as large as these classical ones.", "With a U the couplings and magnons may still be too strong. Classical spins order too low, which can hide that in the temperature.", "An element's sites are numbered as they come in the structure.", "The remaining notes are on the crystal's structure and ground state.", "The ground state's moments on neptunium are the spins alone, without the orbital moments that spin–orbit coupling brings. The real moments on neptunium, and their order, may be quite different, or they may vanish.", "With spin–orbit coupling a gap in r²SCAN+U is usually too narrow, so it needn't be nearer the real one than the gap without.", "r²SCAN+U can choose the wrong magnetic order, or give one to a crystal that really has none.", "With a U, an order of the f orbitals can distort a crystal far more than it really does."], "caution": "Some of these results are doubtful; see the notes after them.", "structure": {"cell": {"a": 13.019, "b": 8.045, "c": 7.577, "beta": 121.66}, "sites": [["Tl", "4i", 0.3254, 0, 0.654], ["Cd", "2a", 0, 0, 0], ["Np", "2c", 0, 0, 0.5], ["Np", "4e", 0.25, 0.25, 0], ["O", "4i", 0.0728, 0, 0.342], ["O", "4i", 0.3069, 0, 0.0572], ["O", "8j", 0.1295, 0.187, 0.6964], ["O", "8j", 0.1349, 0.2078, 0.071]], "relaxed_in": "r²SCAN+U (U = 1 eV on Np)", "starting_structure": "a calculated one from the Alexandria database"}, "values": {"curie_temperature_K": null}, "ground_state": {"method": "r²SCAN+U", "program": "dft", "energy_above_hull_meV_per_atom": 125, "magnetic_order": "ferromagnetic", "kind_of_order_is_decided_in_this_method": false}, "notes_on_the_results": {"notes": ["Because of the f moments of Np, none of the figures below is given as a value.", "They are fitted to E = −Σ J e·e over pairs of unit vectors, so a positive J favours parallel spins. There are 4 couplings, out to 8.0 Å, which take in those of longer bonds. The fit misses the energies by 0.00 meV per spin, where those energies span 0.53 meV per spin. The spins are Np1 1.0 μB, by the orders' net moments. Spin–orbit coupling is left out, and the functional describes the f moments of Np badly, so what follows may be far from the truth.", "The chief couplings in meV, each with the first atom's number of such neighbours: Np1–Np1 0.00 (2 at 7.58 Å), 0.00 (4 at 7.65 Å), +0.13 (4 at 8.01 Å), 0.00 (2 at 8.04 Å).", "All of one atom's couplings add up to: Np1 +0.53 meV.", "In the model this order is stable against every small turn, so no spiral, canting or other order lies lower.", "In a classical Monte Carlo (UppASD) it orders at 0.97 K, against 2.0 K in mean field. In one direction its order has next to no stiffness, since its layers or chains are hardly coupled or since couplings cancel, and a lone layer or chain of such spins never quite orders. So the Monte Carlo's figure is only an estimate: the temperature at which the order spreads across the finite sample that was simulated, or across one of its layers. Whether and where the real crystal orders would depend on its anisotropy and on quantum fluctuations, which are left out. The Curie–Weiss temperature is +2.0 K for these classical spins.", "Magnons, by UppASD's linear spin-wave theory without anisotropy: their band is 2.1 meV wide, and the stiffness D of ħω = Dq² is 2.3 meV Å², the geometric mean of three principal values that run from 0.06 to 25. That is an exchange stiffness A of 0.00 pJ/m.", "The remaining notes are on the crystal's structure and ground state.", "The crystal's relaxation began in space group R-3m with 18 atoms in the primitive cell, and didn't keep that symmetry.", "Started from a learned potential's guess instead, DFT relaxes the crystal into another form, with space group P-1 and 19.07 Å³ per atom, which is 7 meV per atom lower, and which the energy above the hull doesn't count.", "The magnetic order is undecided, since the lowest states are too close to rank with confidence. The spins lie 7.6 Å or more apart and hardly couple, so they would be paramagnetic at all but the lowest temperatures."]}, "run_times": {"this_property": ["r²SCAN+U single point, 10 runs (36 atoms, spin-polarised): from 45 s (15 k-points) to 4.1 min (18 k-points) on 16 vCPUs (Intel Xeon), summing to 16 min.", "UppASD, classical Heisenberg Monte Carlo temperature scan with the model's ground state and spin waves (1 spin and 6 couplings per cell, supercells of some thousands of spins): 33 s on 16 vCPUs (AMD EPYC).", "Together these used 4.5 vCPU-hours."]}}